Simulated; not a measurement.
{"formula": "Zn2WO4", "space_group": "C2/c", "property": "surface energy and band edges", "of": {"face": "(0 1 0)", "termination": "2 O, with 2 Zn at 0.93 Å beneath it as cut"}, "method": {"name": "r²SCAN+U (U = 3 eV on W) on a slab, with HSE06 for the band edges that are marked so", "program": "dft", "known_error": "In our tests on ten faces, ionisation energies were on average 0.4 eV off in HSE06 and 0.8 in r²SCAN, and up to 1.1 and 1.7 too low (MgO), and seven faces' affinities 0.3 and 0.4 eV off on average, and up to 0.9 and 1.2; the surface energy is untested. No slab in those tests had a U."}, "notes": ["The cut breaks 11.6 Zn–O (2.15 Å) bonds per nm², for the two new faces together.", "With a U, the d or f electrons at a face may have several states, and no other was sought.", "The slab is bare and stoichiometric. A learned potential (PET-OMat) chose its cut and starting positions, from which r²SCAN+U relaxed it, with its middle held. A reconstruction may have been missed.", "The values leave out spin–orbit coupling.", "The remaining notes are on the crystal's structure and ground state.", "In our tests on oxides, the gap in r²SCAN with a U missed measured ones by 0.5 eV on average, and was about as often too wide as too narrow."], "caution": "Some of these results are doubtful; see the notes after them.", "values": {"surface_energy_J_per_m2": 0.29, "ionisation_energy_eV": 5.74, "electron_affinity_eV": 4.27, "ionisation_energy_hse06_eV": 5.91, "electron_affinity_hse06_eV": 4.03, "gap_at_face_eV": 1.48, "tensile_surface_stress_averaged_over_directions_N_per_m": 0.3, "outer_atoms_move_out_from_slab_middle_A": {"O": -0.01}}, "structure": {"cell": {"a": 7.931, "b": 10.896, "c": 4.792, "beta": 115.26}, "sites": [["Zn", "8f", 0.1431, 0.1197, 0.4663], ["W", "4e", 0, 0.6028, 0.25], ["O", "8f", 0.1516, 0.4501, 0.1587], ["O", "8f", 0.1515, 0.2948, 0.6766]], "relaxed_in": "r²SCAN+U (U = 3 eV on W)", "starting_structure": "a calculated one from the Open Quantum Materials Database", "slab": {"atoms": 42, "thickness_A": 16.3, "surface_cell": {"a": 4.79, "b": 7.31, "gamma": 101.1}}}, "ground_state": {"method": "r²SCAN+U", "program": "dft", "energy_above_hull_meV_per_atom": 133, "magnetic_order": "none"}, "notes_on_the_results": {"notes": ["Those differ slightly, which adds to the error of any difference between the runs, and can by itself fail a check.", "The remaining notes are on the crystal's structure and ground state.", "The lowest calculated mixture of competing phases rests on the fitted energy of W, with which that metal's compounds are usually off by 0.1 eV for each of its atoms, and seldom by over 0.3. Alloys and other metal-rich compounds of W are left out in r²SCAN+U, and one of them might lower the mixture."]}, "run_times": {"this_property": ["The learned potential PET-OMat, first guess at the structure, which DFT may not use (14 atoms): 9 s on 4 vCPUs (AMD EPYC).", "The learned potential PET-OMat, screening and relaxations of candidate slabs, 3 runs (at most 128 atoms): from 1.7 min (1 face) to 13 min (16 faces) on 16 vCPUs (AMD EPYC), summing to 17 min.", "r²SCAN+U relaxation in a fixed cell (28 atoms, 12 k-points, cell with vacuum, 7 steps): 18 s on 16 vCPUs (AMD EPYC).", "r²SCAN+U relaxation in a fixed cell (42 atoms, 12 k-points, cell with vacuum, 7 steps): 62 s on 4 vCPUs (Intel Xeon Platinum 8488C).", "r²SCAN+U relaxation in a fixed cell, 2 runs (cell with vacuum): 4 s (28 atoms, 12 k-points, 9 steps) and 5 s (70 atoms, 4 k-points, 7 steps) on one H100 GPU.", "r²SCAN+U single point (28 atoms, 15 k-points, cell with vacuum): 3 s on one H100 GPU.", "r²SCAN+U single point, 4 runs: from 5 s (14 atoms, 75 k-points) to 32 s (70 atoms, 9 k-points, cell with vacuum) on 16 vCPUs (AMD EPYC), summing to 71 s.", "r²SCAN+U single point, 3 runs: from 9 s (14 atoms, 75 k-points) to 48 s (28 atoms, 6 k-points, cell with vacuum) on 4 vCPUs, summing to 70 s.", "r²SCAN+U single point with band energies, 3 runs (cell with vacuum): from 33 s (42 atoms, 15 k-points, bands at 29 k-points) to 2.0 min (112 atoms, 9 k-points, bands at 14 k-points) on 16 vCPUs (AMD EPYC), summing to 3.2 min.", "HSE06 single point with band energies (14 atoms, 90 k-points, bands at 4 k-points): 34 s on 16 vCPUs (AMD EPYC).", "r²SCAN+U single point with band energies, 2 runs (14 atoms, bands at 1 k-point): 4 s (45 k-points) and 17 s (90 k-points) on 4 vCPUs (Intel Xeon 6975P-C).", "HSE06 single point (28 atoms, 6 k-points, cell with vacuum): 2.9 min on 16 vCPUs (AMD EPYC).", "r²SCAN+U relaxation in a fixed cell, 2 runs (cell with vacuum, 6 steps): 24 s (42 atoms, 12 k-points) and 85 s (112 atoms, 4 k-points) on 16 vCPUs (AMD EPYC).", "r²SCAN+U single point, 3 runs (cell with vacuum): from 13 s (42 atoms, 15 k-points) to 53 s (112 atoms, 9 k-points) on 16 vCPUs (AMD EPYC), summing to 86 s.", "r²SCAN+U single point (28 atoms, 6 k-points, cell with vacuum): 16 s on 4 vCPUs (AMD EPYC).", "HSE06 single point, 2 runs (cell with vacuum): 24 s (28 atoms, 6 k-points) and 2.4 min (70 atoms, 4 k-points) on 16 vCPUs (AMD EPYC).", "Together these used 8.6 vCPU-hours and 11 s of an H100.", "These runs were for 3 cuts of its faces together."]}}